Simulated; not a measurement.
{"formula": "Hf2Zr4Al3N3", "space_group": "C2/c", "property": "Bader charges", "method": {"name": "r²SCAN, with Bader's analysis of the density", "program": "our DFT code", "known_error": "In our tests on over 100 crystals, our DFT code's and VASP's mean charges of an element differed by 0.01 e in the median, and by about 0.3 e at most, in perchlorates, where our DFT code's match a calculation with all the electrons."}, "notes": ["A Bader charge is not an oxidation state: in a salt it's usually smaller, and in an alloy it also counts how the atoms share the space.", "Our own script averages the atoms' charges, and gives any maximum of the density on a bond between two like atoms of a non-metal or metalloid to those atoms.", "Electrons between the atoms, as in an electride, count as an atom's unless the density has a maximum there.", "The values leave out spin–orbit coupling."], "structure": {"cell": {"a": 9.67, "b": 5.584, "c": 14.701, "beta": 102.68}, "sites": [["Hf", "8f", 0.0554, 0.0842, 0.9135], ["Zr", "8f", 0.1136, 0.4184, 0.0906], ["Zr", "8f", 0.2189, 0.4158, 0.4094], ["Al", "4e", 0, 0.5984, 0.25], ["Al", "8f", 0.1591, 0.0759, 0.2496], ["N", "4c", 0.25, 0.25, 0], ["N", "8f", 0.0818, 0.2455, 0.5]], "relaxed_in": "r²SCAN", "starting_structure": "a calculated one from the Open Quantum Materials Database"}, "values": {"mean_charges_e": {"Hf": 1.45, "Zr": 1.45, "Al": -0.94, "N": -1.95}, "mean_basin_volumes_Å3": {"Hf": 14.6, "Zr": 14.6, "Al": 23.2, "N": 12.1}}, "ground_state": {"method": "r²SCAN", "program": "our DFT code", "energy_above_hull_meV_per_atom": 64, "magnetic_order": "none"}, "run_times": {"this_property": ["Our DFT code, r²SCAN single point with Bader charges (24 atoms, 243 k-points): 41 s on 16 vCPUs (Intel Xeon)."]}}